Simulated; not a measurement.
{"formula": "Zr2Pt4AlSi3", "space_group": "P-4m2", "property": "plasma frequency and Fermi velocity", "method": {"name": "r²SCAN", "program": "The DFT code and BoltzTraP2 26.3.1", "known_error": "In our tests on 28 metals, its plasma frequencies missed the measured ones by 13% in the median and were mostly too high, most of all in the magnets Fe and FeSn, at 1.7 and 2.6 times the measured."}, "notes": ["BoltzTraP2 interpolated the bands from 819 irreducible k-points. The sums over the Fermi surface are at 300 K, without spin–orbit coupling. The plasma frequency is Drude's, unscreened. All electrons are taken to have one mean free path λ, which isn't calculated. Correlations that make electrons heavier are left out."], "values": {"plasma_frequency_eV": 2.59, "rms_fermi_velocity_1e5_m_per_s": 3.96, "resistivity_times_mean_free_path_1e-16_ohm_m2": 33.4, "lowest_plasma_frequency_eV": 2.56, "highest_plasma_frequency_eV": 2.61, "resistivity_times_mean_free_path_along_best_axis_1e-16_ohm_m2": 30.7, "resistivity_times_mean_free_path_along_worst_axis_1e-16_ohm_m2": 40.6}, "structure": {"cell": {"a": 3.896, "c": 10.752}, "sites": [["Zr", "2g", 0, 0.5, 0.226], ["Pt", "1a", 0, 0, 0], ["Pt", "1b", 0.5, 0.5, 0], ["Pt", "2g", 0, 0.5, 0.6427], ["Al", "1c", 0.5, 0.5, 0.5], ["Si", "1d", 0, 0, 0.5], ["Si", "2g", 0, 0.5, 0.8576]], "relaxed_in": "r²SCAN", "starting_structure": "a calculated one from the Alexandria database"}, "ground_state": {"method": "r²SCAN", "program": "dft", "energy_above_hull_meV_per_atom": 76, "magnetic_order": "none"}, "notes_on_the_results": {"notes": ["The plasma frequency is 2.61 eV in the ab plane and 2.56 along c, with a root mean square of 2.59. On their own k-mesh, these sums have 0.27 states per eV and atom at the Fermi level.", "The resistivity times λ is 30.7 × 10⁻¹⁶ Ω m² in the ab plane and 40.6 along c, with a harmonic mean of 33.4."]}, "run_times": {"this_property": ["r²SCAN single point with band energies (10 atoms, 294 k-points, bands at 56 k-points): 35 s on 4 vCPUs (Intel Xeon).", "r²SCAN single point with band energies, 6 runs (10 atoms, 294 k-points): from 8 s (bands at 140 k-points) to 28 s (bands at 320 k-points) on 16 vCPUs, summing to 1.7 min.", "BoltzTraP2, band interpolation and Boltzmann transport, 4 runs (10 atoms, 5 bands): from 4 s (56 irreducible k-points) to 7 s (819 irreducible k-points) on 4 vCPUs (AMD EPYC), summing to 21 s.", "Together these used 31 vCPU-minutes."]}}